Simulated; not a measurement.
{"formula": "Gd2W3O12", "space_group": "Pbcn", "property": "effective masses", "method": {"name": "r²SCAN without spin–orbit coupling or phonons, as the bare bands' conductivity masses, averaged over each edge's carriers at 300 K", "program": "The DFT code and BoltzTraP2 26.3.1", "known_error": "We have no test on magnets or on bands as narrow as its holes', whose masses depend strongly on the functional, and whose real carriers often hop as small polarons."}, "notes": ["A carrier's mass is the harmonic mean over directions.", "The distance to the next band is the least at one k-point, among the states within 0.1 eV of the edge.", "Spin–orbit coupling on its heavy atoms can change the masses markedly.", "The moments are held in their order, which a real crystal may have lost at 300 K. Another order, even of nearly the same energy, can halve or double a heavy mass.", "Coordinates of k are in the reciprocal axes of the conventional cell.", "The remaining notes are on the crystal's structure and ground state.", "In a wide-gap oxide of Ti, V, Nb, Ta, Mo or W, the gap in r²SCAN is typically 0 to 15% below the measured edge of absorption, by our tests.", "r²SCAN can choose the wrong magnetic order, or give one to a crystal that really has none."], "caution": "Some of these results are doubtful; see the notes after them.", "values": {"electron_mass_mₑ": 2.5, "electron_masses_by_direction_mₑ": {"along c": 1.8, "along b": 2.1, "along a": 6.9}, "electron_density_of_states_mass_mₑ": 4.5, "effective_density_of_conduction_states_at_300_K_per_cm3": 2.4e+20, "conduction_bottom_at": "zone-boundary point k = (0, 0.5, 0)", "distance_to_the_next_conduction_band_of_its_spin_eV": 0.0, "hole_mass_mₑ": 30, "hole_masses_by_direction_mₑ": {"along c": 20, "along b": 36, "along a": 43}, "hole_density_of_states_mass_mₑ": 16, "effective_density_of_valence_states_at_300_K_per_cm3": 1.6e+21, "valence_top_at": "Γ", "distance_to_the_next_valence_band_of_its_spin_eV": 0.0}, "structure": {"cell": {"a": 14.229, "b": 10.164, "c": 10.267}, "sites": [["Gd", "8d", 0.1178, 0.2492, 0.0312], ["W", "4c", 0, 0.9749, 0.25], ["W", "8d", 0.1425, 0.3905, 0.3851], ["O", "8d", 0.0343, 0.3191, 0.4329], ["O", "8d", 0.0611, 0.1256, 0.8631], ["O", "8d", 0.0818, 0.0762, 0.1665], ["O", "8d", 0.1384, 0.4371, 0.9127], ["O", "8d", 0.1607, 0.3601, 0.2167], ["O", "8d", 0.2353, 0.32, 0.4775]], "relaxed_in": "r²SCAN", "starting_structure": "a calculated one from the Materials Project"}, "ground_state": {"method": "r²SCAN", "program": "dft", "energy_above_hull_meV_per_atom": 32, "magnetic_order": "antiferromagnetic", "kind_of_order_is_decided_in_this_method": false}, "notes_on_the_results": {"notes": ["Two bands of one spin meet at the conduction bottom, to within 5 meV.", "Two bands of one spin meet at the valence top, to within 5 meV.", "The conduction bottom may be gadolinium's empty 4f level, as it chiefly was in 13 of the 29 crystals with Gd and a gap over 4 eV whose edges we analysed. The electrons' masses then depend strongly on where that level falls, and in one repeat a second code's was nearly three times as heavy.", "The remaining notes are on the crystal's structure and ground state.", "The crystal's relaxation began in space group P2_1/c with 68 atoms in the primitive cell, and ended within 0.03 Å of the higher symmetry of space group Pbcn.", "The crystal lies 32 meV per atom above another structure of this formula, one from the Materials Project in space group C2/c.", "The magnetic order is undecided, since the lowest states are too close to rank with confidence."]}, "run_times": {"this_property": ["r²SCAN single point with band energies, 13 runs (68 atoms, 36 k-points, spin-polarised): from 2.2 min (bands at 1 k-point) to 14 min (bands at 108 k-points) on 16 vCPUs (AMD EPYC), summing to 2.0 h.", "BoltzTraP2, band interpolation and Boltzmann transport (68 atoms, 120 bands, 347 irreducible k-points): 11 s on 4 vCPUs (AMD EPYC).", "Together these used 32 vCPU-hours."]}}